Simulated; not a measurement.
{"formula": "Bi4In2S9", "space_group": "P-3c1", "property": "relaxed structure and formation energy", "method": {"name": "r²SCAN+rVV10", "program": "dft", "known_error": "On compounds with a large volume per atom in our tests, it missed measured formation enthalpies by 0.06 eV per atom and volumes by 1.7% on average. Its competing phases and elements may have used one too. Put on one zero, their energies agreed within 0.13 meV per atom in nine of ten, but about one magnetic run in fifty ended in another state."}, "notes": ["A learned potential took the relaxation's first steps, and DFT finished it. No distortion of lower symmetry was looked for, except any that an order of spins or orbitals brings, so the crystal may be unstable against one.", "The values with spin–orbit coupling rest on a further run, with no atom moved. All the others leave it out. In our tests on four compounds of Pb, formation energies lay 0.12 eV per atom below measured enthalpies on average without the coupling, and 0.03 below with it.", "The hull is built from a list of measured and predicted phases of these elements, in the same method. Most of those were relaxed by a learned potential and then loosely by DFT, which in a few left the potential's cell as it was.", "Without spin–orbit coupling, which lowers free atoms of Tl, Pb, Bi and Po, the cohesive energy is too high.", "A label such as Bi1 counts that element's sites, in the structure's order.", "The formation energy is relative to rhombohedral Bi, fcc In and orthorhombic S₈.", "Our list of phases has no other structure of this formula, so none was compared.", "Its band edges weren't searched for again with spin–orbit coupling, so its gap with that may be too wide. Its two gaps alone don't show whether spin–orbit coupling has inverted the bands.", "Without spin–orbit coupling, the gap in r²SCAN+rVV10 of a compound of Pb, Bi or Po can be far wider than the real one, as it is in PbTe and Bi₂Te₃.", "With spin–orbit coupling a gap in r²SCAN+rVV10 is usually too narrow, unless the bands are inverted, so it needn't be nearer the real one than the gap without."], "structure": {"cell": {"a": 6.896, "c": 18.559}, "sites": [["Bi", "4d", "1/3", "2/3", 0.02], ["Bi", "4d", "1/3", "2/3", 0.3137], ["In", "4c", 0, 0, 0.1509], ["S", "6f", 0.2833, 0, 0.25], ["S", "12g", 0.0316, 0.348, 0.9142]], "relaxed_in": "r²SCAN+rVV10", "before_relaxation": {"source": "a calculated one from the Alexandria database", "space_group": "P-3c1", "cell": {"a": 6.978, "c": 18.73}, "sites": [["Bi", "4d", "1/3", "2/3", 0.0183], ["Bi", "4d", "1/3", "2/3", 0.3135], ["In", "4c", 0, 0, 0.1505], ["S", "6f", 0.2821, 0, 0.25], ["S", "12g", 0.0344, 0.3518, 0.9143]]}}, "values": {"formation_energy_eV_per_atom": -0.497, "energy_above_hull_meV_per_atom": 69, "cohesive_energy_eV_per_atom": 3.37, "band_gap_eV": 0.95, "gap_is_direct": true, "least_direct_gap_eV": 0.95, "density_g_per_cm3": 5.88, "volume_Å3_per_atom": 25.48, "magnetic_order": "none", "formation_energy_with_spin_orbit_eV_per_atom": -0.405, "band_gap_with_spin_orbit_eV": 0.61, "least_direct_gap_with_spin_orbit_eV": 0.61, "dimensions_of_bonding": 3, "is_polar": false, "nearest_neighbours_Å": {"In–S": 2.6, "Bi–S": 2.75}, "neighbours": {"Bi1": "6 S (3 at 2.75 and 3 at 2.90 Å) [BiS₆ octahedron, angles 79 to 102°]", "Bi2": "6 S (3 at 2.76 and 3 at 2.84 Å) [BiS₆ octahedron, angles 81 to 103°]", "In": "6 S (3 at 2.60 and 3 at 2.68 Å) [InS₆ octahedron, angles 78 to 100°]", "S1": "2 In at 2.68 Å and 2 Bi at 2.76 Å", "S2": "1 In at 2.60 Å and 3 Bi (1 at 2.75, 1 at 2.84 and 1 at 2.90 Å)"}, "shortest_distances_of_other_pairs_Å": {"In–In": 3.68, "Bi–Bi": 3.83}, "lowest_mixture_of_other_formulas": [{"formula": "BiInS3", "space_group": "Pnma", "share_of_atoms": 0.667, "formation_energy_eV_per_atom": -0.623, "structure_is_by_analogy": true}, {"formula": "Bi2S3", "space_group": "Pnma", "share_of_atoms": 0.333, "formation_energy_eV_per_atom": -0.454, "structure_is_from": "the Materials Project"}], "energy_above_that_mixture_meV_per_atom": 69}, "notes_on_the_results": {"notes": ["Through its 6 S, Bi1 shares a face with 1 Bi, edges with 3 Bi, and corners with 3 Bi (Bi–S–Bi 128°) and 6 In. Through its 6 S, Bi2 shares a face with 1 Bi, edges with 3 In, and corners with 6 Bi (Bi–S–Bi 114 to 128°) and 3 In. Through its 6 S, In shares a face with 1 In, edges with 3 Bi, and corners with 9 Bi.", "No moments survive from a start with parallel spins.", "The band gap is direct, at Γ."]}, "run_times": {"relaxation_and_ground_state": ["The learned potential PET-MAD, first guess at the structure, which DFT may not use (30 atoms): 12 s on 4 vCPUs (Intel Xeon).", "r²SCAN+rVV10 single point, 3 runs (30 atoms): from 21 s (36 k-points) to 64 s (36 k-points, spin-polarised) on 4 vCPUs (Intel Xeon), summing to 2.0 min.", "r²SCAN+rVV10 relaxation (30 atoms, 36 k-points, 5 steps): 12 s on 16 vCPUs (AMD EPYC).", "r²SCAN+rVV10 single point with band energies (30 atoms, 36 k-points, bands at 48 k-points): 26 s on 16 vCPUs (Intel Xeon).", "r²SCAN+rVV10 single point with band energies (30 atoms, 36 k-points, bands at 4 k-points): 34 s on 4 vCPUs (Intel Xeon Platinum 8375C).", "r²SCAN+rVV10+SOC single point with band energies (30 atoms, 36 k-points, bands at 9 k-points): 42 s on 16 vCPUs (AMD EPYC).", "Together these used 33 vCPU-minutes."]}}